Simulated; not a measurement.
{"step": "cyclo[CCCHCHCH]* → CCHCHCHC*", "face": "CoAl(110)", "about": "Part of a network of reactions for the thermal atomic layer deposition of CoAl on itself. The slab was cut from the crystal at rev-vdW-DF2's lattice (a = 2.839 Å), and is 6.2 Å thick, with its lowest 50% of atoms held and Al and Co outermost. It's the face that NiAl and RhAl have lowest in rev-vdW-DF2, and its surface energy is 5% above that of CoAl's own lowest, (210), at the middle of the film's range of chemical potentials. In rev-vdW-DF2's tests of this slab with Cl, CO and an adatom, a finer k-mesh than the energies' moved an energy of adsorption by up to 0.02 eV (0.8%), a wider cell (where the site was the same) by 0.006 eV (0.3%), and more held layers by 0.04 eV (1.9%), where the percentages are of those energies' mean size. The clean slab has no moment in rev-vdW-DF2, but r²SCAN+rVV10 has a magnetic state that is 41 meV an atom lower, which isn't used.", "method": "Plane-wave PAW DFT in our DFT code. rev-vdW-DF2 made the structures and vibrations, from starts that learned potentials proposed, and r²SCAN+rVV10, optB88-vdW and RPBE are single points on those structures. optB88-vdW is close kin to rev-vdW-DF2, so their agreement shows little, and RPBE has no dispersion, so it binds large fragments too weakly. A star marks what is adsorbed. Each fragment is alone in its cell on a clean face, where a film that grows is crowded and rough. Energies are electronic, with no zero-point energy unless they say so. The slab is Al32Co32, with its lowest 32 atoms held, in a cell of 0.91 nm² by 25 Å, with a dipole correction. Its k-mesh is 2×2 shifted for structures and 3×3 shifted for energies, which are extrapolated from a Gaussian smearing of 0.2 eV. Each energy had a search for lower electronic states. rev-vdW-DF2's also tested for a magnet, and the other methods have spin only where it found one. Wavenumbers are with the slab held still, so by the reduced mass the stretch of a bond to one of its atoms is too low, by up to about half where that atom is much the lighter. Reactants and products are each at their lowest found, and apart, from runs that aren't among those timed here. Atoms count as bonded within 1.22 times the sum of their covalent radii plus 0.1 Å, and hollows of different stacking aren't told apart.", "search": "The learned potential PET-MAD began 18 scans and 40 guesses with the bonds half made, and refined the lowest, which it also tried at 24 other places. Another learned potential climbed from 32 copies of the lowest tops. DFT tried 4 of the lowest paths, and a lower one may exist. Moves between sites and conformers are taken to be faster than the step. One calculator jumped between all these structures, which is the likely cause of any warning on its trajectory's energy.", "known_errors": ["Against 15 barriers of small molecules on Ru, Rh, Ir and NiAl, derived from measurements (three are those of functionals that match molecular beams, one of them RPBE), the mean absolute error was 0.41 eV (46% of the mean size) in rev-vdW-DF2, 0.50 (55%) in r²SCAN+rVV10, 0.35 (39%) in optB88-vdW and 0.16 (18%) in RPBE. On average rev-vdW-DF2 put the 7 from the gas 0.56 eV (77%) too low, the 5 splittings on the surface 0.29 eV (31%) too low and the 3 recombinations 0.28 eV (22%) too high. In rev-vdW-DF2, 29 differences between them of over 0.2 eV (0.87 on average) were 58% off, and 86% had the right sign. So rev-vdW-DF2 missed our pass mark (0.2 eV and 25%, with differences under 50% off and 85% right in sign). RPBE met it. Trends between faces are barely tested. No measured case had a halogen, a precursor or a large ligand, or was on Mo or a silicide.", "A random 162 steps were searched again on PET-MAD alone, about three times as hard and from another seed. In rev-vdW-DF2 its top was over 0.1 eV lower (about 14% of a typical barrier) in 24, and that much higher in 11. Only 10 of the lower ones were converged saddles that lead to the products, and those were at most 0.5 eV lower.", "As a test of the program alone, VASP made r²SCAN+rVV10 single points on the same structures for 1099 steps of smaller fragments without spin. Its barriers differed from our DFT code's by a mean 0.004 eV (0.6% of their mean size), and by at most 0.03."], "outcome": "The top is a saddle that was converged on DFT's forces, with a negative curvature along its mode. DFT relaxations from its two sides gave the structures before and after it. Those could stop at 0.05 eV/Å, so either may be a shelf and no true minimum.", "top_above_the_reactants_eV": {"rev-vdW-DF2": 0.49, "r²SCAN+rVV10": 0.56, "optB88-vdW": 0.48, "RPBE": 0.55, "range": "0.08 eV, 15% of their mean size (0.08 eV without RPBE)"}, "reaction_energy_eV": {"rev-vdW-DF2": -1.17, "r²SCAN+rVV10": -1.2, "optB88-vdW": -1.12, "RPBE": -1.21, "range": "0.09 eV, 8% of their mean size (0.08 eV without RPBE)", "signs": "agree"}, "rates": {"about": "By transition-state theory, at kT/h over the highest in free energy of the top and the two sides, with no tunnelling, diffusion or count of equivalent paths. Where two fragments meet, a constant is per site, and is to be multiplied by both coverages. The adsorbate's atoms vibrate harmonically on a rigid slab, with imaginary modes and those under 50 cm⁻¹ raised to that, which understates the entropy of what is loosely bound.", "°C": [200, 300, 400], "forward": {"rev-vdW-DF2_zero_point_change_to_the_top_eV": -0.05, "rev-vdW-DF2_prefactor_over_the_top_at_300_°C_per_s": "5.6e+12", "log10_rate_constant_per_s": {"rev-vdW-DF2": [8.0, 8.8, 9.5], "r²SCAN+rVV10": [7.2, 8.2, 8.9], "optB88-vdW": [8.1, 8.9, 9.5], "RPBE": [7.3, 8.3, 9.0], "range": [0.9, 0.7, 0.6], "range_without_RPBE": [0.9, 0.7, 0.6]}}, "backward": {"rev-vdW-DF2_zero_point_change_to_the_top_eV": -0.03, "rev-vdW-DF2_prefactor_over_the_top_at_300_°C_per_s": "5.4e+12", "log10_rate_constant_per_s": {"rev-vdW-DF2": [-4.7, -1.6, 0.5], "r²SCAN+rVV10": [-5.8, -2.5, -0.2], "optB88-vdW": [-4.0, -1.1, 1.0], "RPBE": [-5.7, -2.5, -0.2], "range": [1.8, 1.4, 1.2], "range_without_RPBE": [1.8, 1.4, 1.2]}}}, "in_rev-vdW-DF2": {"apart": {"cyclo[CCCHCHCH]*": "C to 2 Al and 1 Co (×2)", "CCHCHCHC*": "C to 2 Al and 2 Co (×2)"}, "along_the_path": {"before": {"eV_against_the_top_on_the_structures_mesh": -0.52, "parting_C1–C2_Å": 1.54, "bonded": "C to 2 Al and 1 Co (×2)"}, "top": {"eV_against_the_top_on_the_structures_mesh": 0.0, "parting_C1–C2_Å": 2.1, "bonded": "C to 2 Al and 1 Co; C to 1 Al and 2 Co"}, "after": {"eV_against_the_top_on_the_structures_mesh": -0.5, "parting_C1–C2_Å": 3.16, "bonded": "C to 2 Al and 1 Co; C to 1 Al and 2 Co"}}, "at_the_top": {"bonds_to_the_slab_Å": {"C1–Co(s)": [1.96], "C1–Al(s)": [2.04, 2.17], "C2–Co(s)": [1.9, 2.13], "C2–Al(s)": [2.01]}, "own_bonds_Å": {"C2–C3": 1.41, "C3–H4": 1.09, "C3–C5": 1.39, "C5–H6": 1.09, "C1–C7": 1.39, "C5–C7": 1.41, "C7–H8": 1.09}, "bader_charge_e": -1.61, "bader_charges_e": {"C1": -0.97, "C2": -0.76, "C3": -0.0, "H4": 0.05, "C5": -0.01, "H6": 0.04, "C7": -0.0, "H8": 0.05}, "work_function_eV": {"clean": 5.0, "with_it": 4.48}, "d_band_centre_of_the_bonded_atoms_when_clean_eV": -0.72, "largest_move_of_a_slab_atom_Å": 0.25, "wavenumbers_cm-1": "283i 78 130 190 314 321 342 456 537 658 715 801 819 900 1050 1085 1149 1212 1317 1412 1463 3061 3072 3108", "structure_Å": "C1 0.00 0.00 1.28; C2 -1.03 1.83 1.19; C3 -1.23 1.92 2.57; H4 -1.76 2.78 2.99; C5 -0.77 0.88 3.37; H6 -0.93 0.85 4.45; C7 -0.16 -0.16 2.65; H8 0.15 -1.09 3.14; Al(s) 0.38 1.37 -0.17; Al(s) -1.49 -0.92 0.00; Co(s) 0.99 -0.94 -0.12; Co(s) -2.31 1.45 -0.17; Co(s) -0.70 3.51 -0.07"}}, "notes_on_the_results": {"doubts": ["CCHCHCHC* has a moment, but r²SCAN+rVV10 would make the whole slab a magnet. So that method ran without spin, and its energy includes rev-vdW-DF2's change with spin, of -0.00 eV."]}, "run_times": ["a search for a fragment's poses with the learned potential PET-MAD (72 atoms): 498 s on 16 vCPUs (AMD EPYC).", "a search for a step's saddles with the learned potential PET-MAD (72 atoms): 444 s on 16 vCPUs (AMD EPYC).", "rev-vdW-DF2 search for a saddle and its ends in our DFT code, with the learned potential PET-MAD choosing the steps, 2 runs (72 atoms): 395 to 893 s each on 16 vCPUs (AMD EPYC).", "rev-vdW-DF2 relaxation of a slab in our DFT code (64 atoms): 17 s on 16 vCPUs (AMD EPYC).", "rev-vdW-DF2 single point on a slab in our DFT code, with a search for lower electronic states, 3 runs (64 to 72 atoms): 11 to 627 s each on 16 vCPUs (AMD EPYC).", "r²SCAN+rVV10 single point on a slab in our DFT code, with a search for lower electronic states, 2 runs (64 to 72 atoms): 66 to 135 s each on 16 vCPUs (AMD EPYC).", "optB88-vdW single point on a slab in our DFT code, with a search for lower electronic states, 2 runs (64 to 72 atoms): 23 to 45 s each on 16 vCPUs (AMD EPYC).", "RPBE single point on a slab in our DFT code, with a search for lower electronic states, 2 runs (64 to 72 atoms): 18 to 35 s each on 16 vCPUs (AMD EPYC).", "searches for saddles and their ends with a learned potential, and not DFT (72 atoms): 25 s on one shared H100.", "rev-vdW-DF2 force constants of an adsorbate by finite differences in our DFT code, 2 runs (72 atoms): 330 to 364 s each on 16 vCPUs (AMD EPYC)."]}